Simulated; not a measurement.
{"material": "amorphous Ca₀.₇Si₀.₃O₁.₁₁N₀.₁₂ on InP", "family": "amorphous insulators on silicon, germanium and other cubic channels", "design": {"channel": "InP", "host": "Ca", "guest": "Si", "share": 0.3, "nitrogen": 0.1}, "what": "one cell of amorphous Ca₀.₇Si₀.₃O₁.₁₁N₀.₁₂", "formula": "Ca35N6O56Si15", "method": "Quenched from the melt with the learned potential PET-MAD, which also gave the vibrations, and relaxed with its cell in r²SCAN (our DFT code). The gap with vibrations is from one snapshot, so its difference from the gap at rest is noisy. A gap is at Γ. It passes over one filled level for every 20 anions, and up to as many empty ones that are spread over fewer than ten atoms. Our DFT code is version 0.2.0, and VASP is version 6.6.1, in our patched build r10. PET-MAD gives forces in two ways, as the gradient of its energy and by a quicker direct prediction, which needn't agree with it. This cell was quenched with the gradient, and the glasses in the method's own check against measurements with the direct forces. The optical permittivity is from r²SCAN in VASP.", "check_against_measurements": {"summary": "This method failed its check, against internal photoemission from one group on 12 channels and photoemission from seven groups on silicon. Between channels, a change in the insulator's conduction edge over the channel's valence edge was 0.68 eV off (root mean square), where 0.5 was allowed and predicting no change gives 0.70. A change of insulator was 0.69 eV off for electrons, against 0.64, and 0.87 for holes, against 0.92. Without silica, both were about twice as far off as predicting no change. Against internal photoemission, the conduction edges of insulators other than silica lay 0.5 eV too low on silicon, on average, and 0.5 eV too high on germanium. Barriers for holes were 0.7 eV too high on average, and Al₂O₃'s and HfO₂'s on silicon 0.9 to 2.3 eV too high. Nine of the alloy channels weren't compared, SiGe among them. The channel's gap, which the barrier for electrons subtracts, is unchecked, as are the density, the permittivity and the bonds.", "properties": {}}, "caveats": ["By our own rule, a cell is partly crystallised if its cations' strongest Bragg peak is over half a perfect crystal's. Glassy ones have 0.15 to 0.4 of it, and some lie between.", "The hybrid's gaps of these glasses can miss those of real films by about 2 eV either way. Silica's is 9.9 eV against a measured 8.9 (Afanas'ev and Stesmans, 2000)."], "quench_ps": 13.8, "partly_crystallised": false, "density_g_cm3": 2.885, "optical_permittivity_zz": 3.05, "gap_ev": {"r2scan": 2.649, "hse06": 3.523, "dielectric_dependent_pbe0": 4.865, "dielectric_dependent_pbe0_with_vibrations": 3.988}, "cations": {"Ca": {"anions_around": 5.686, "median_bond_angstrom": 2.397}, "Si": {"anions_around": 4.0, "median_bond_angstrom": 1.647}}, "largest_force_left_ev_angstrom": 0.038, "structure_from_learned_potential": {"lattice_angstrom": [[11.81, 0.0, 0.0], [0.0, 11.81, 0.0], [0.0, 0.0, 11.81]], "sites_fractional": [["Si", 0.9496, 0.566, 0.4951], ["Ca", 0.8771, 0.4951, 0.7331], ["O", 0.8019, 0.3423, 0.8528], ["Ca", 0.6795, 0.6691, 0.3636], ["N", 0.2955, 0.9814, 0.5008], ["O", 0.9383, 0.6433, 0.6098], ["Si", 0.2772, 0.866, 0.5874], ["Ca", 0.6705, 0.0796, 0.5763], ["Si", 0.2245, 0.561, 0.8493], ["O", 0.1467, 0.8635, 0.6317], ["Ca", 0.2362, 0.653, 0.3885], ["O", 0.1228, 0.0477, 0.1869], ["O", 0.2224, 0.0181, 0.8146], ["O", 0.9121, 0.8015, 0.8095], ["O", 0.3829, 0.6476, 0.261], ["O", 0.5059, 0.5396, 0.1002], ["Si", 0.3713, 0.2121, 0.2764], ["O", 0.801, 0.3239, 0.3337], ["O", 0.1678, 0.5385, 0.7237], ["Ca", 0.7311, 0.391, 0.4974], ["O", 0.7151, 0.0082, 0.9203], ["O", 0.3778, 0.7219, 0.0507], ["O", 0.0667, 0.5816, 0.4267], ["Ca", 0.3576, 0.2865, 0.5078], ["O", 0.1393, 0.6483, 0.9151], ["Ca", 0.0687, 0.7243, 0.7341], ["N", 0.7963, 0.0945, 0.3985], ["O", 0.4681, 0.3035, 0.3172], ["O", 0.6948, 0.1777, 0.2075], ["Si", 0.189, 0.9485, 0.1187], ["Si", 0.6192, 0.9689, 0.8239], ["Ca", 0.3376, 0.5818, 0.6283], ["Ca", 0.1374, 0.3948, 0.3937], ["Ca", 0.9442, 0.988, 0.1293], ["O", 0.5911, 0.5319, 0.4761], ["Si", 0.424, 0.0279, 0.4589], ["Ca", 0.3819, 0.0918, 0.7157], ["Ca", 0.9064, 0.709, 0.9911], ["O", 0.0879, 0.8777, 0.0528], ["Ca", 0.1295, 0.0661, 0.6487], ["Ca", 0.8768, 0.9884, 0.8071], ["Si", 0.3839, 0.6084, 0.1284], ["O", 0.6799, 0.6501, 0.0061], ["O", 0.3659, 0.8844, 0.6929], ["Si", 0.6273, 0.6166, 0.1271], ["O", 0.2508, 0.2299, 0.3432], ["Ca", 0.1711, 0.7152, 0.0919], ["O", 0.8749, 0.9868, 0.5834], ["O", 0.9656, 0.9235, 0.3728], ["Ca", 0.6267, 0.3501, 0.1645], ["Ca", 0.8885, 0.4696, 0.2348], ["O", 0.6895, 0.9291, 0.7072], ["O", 0.3464, 0.6209, 0.8298], ["O", 0.3132, 0.7447, 0.5311], ["Ca", 0.4496, 0.4887, 0.3528], ["Ca", 0.1684, 0.33, 0.7557], ["O", 0.927, 0.0982, 0.9605], ["Ca", 0.8279, 0.8041, 0.6345], ["Ca", 0.7585, 0.1757, 0.0257], ["N", 0.2922, 0.9936, 0.0294], ["Ca", 0.637, 0.2773, 0.7944], ["O", 0.0084, 0.6331, 0.1451], ["O", 0.3473, 0.1808, 0.8984], ["O", 0.9313, 0.4324, 0.5415], ["N", 0.5369, 0.8625, 0.8711], ["O", 0.021, 0.1135, 0.4797], ["Si", 0.913, 0.0245, 0.4531], ["O", 0.5277, 0.9348, 0.4493], ["Si", 0.8701, 0.3937, 0.9589], ["O", 0.7084, 0.5113, 0.6623], ["Ca", 0.6177, 0.0332, 0.2985], ["Ca", 0.944, 0.7533, 0.2745], ["N", 0.3044, 0.4756, 0.467], ["Si", 0.012, 0.1897, 0.9017], ["Si", 0.809, 0.1924, 0.2904], ["O", 0.918, 0.5182, 0.9274], ["O", 0.9114, 0.1659, 0.2024], ["Ca", 0.3782, 0.3459, 0.0032], ["O", 0.3603, 0.2172, 0.1416], ["Ca", 0.6681, 0.8562, 0.0492], ["Ca", 0.1549, 0.0226, 0.3685], ["O", 0.1381, 0.1695, 0.9655], ["Ca", 0.5293, 0.6661, 0.8756], ["N", 0.0132, 0.1929, 0.7613], ["Ca", 0.9127, 0.2303, 0.5981], ["O", 0.9908, 0.3154, 0.9695], ["O", 0.5546, 0.9687, 0.1425], ["O", 0.4765, 0.1283, 0.5396], ["O", 0.691, 0.5344, 0.2167], ["Ca", 0.336, 0.8492, 0.8817], ["O", 0.2819, 0.522, 0.1082], ["O", 0.2558, 0.2195, 0.6441], ["Ca", 0.4272, 0.845, 0.2029], ["O", 0.5741, 0.272, 0.9921], ["O", 0.5956, 0.7303, 0.1975], ["O", 0.8055, 0.3746, 0.0766], ["O", 0.2316, 0.4341, 0.9055], ["Si", 0.2477, 0.0884, 0.9289], ["O", 0.8528, 0.5998, 0.3986], ["O", 0.2331, 0.8597, 0.2194], ["Ca", 0.5324, 0.8263, 0.6282], ["O", 0.7267, 0.2508, 0.6238], ["O", 0.5641, 0.0919, 0.7818], ["Ca", 0.0897, 0.2273, 0.1579], ["O", 0.6788, 0.7168, 0.5523], ["O", 0.4163, 0.0834, 0.3255], ["O", 0.0634, 0.3961, 0.2215], ["Ca", 0.0955, 0.4814, 0.0544], ["O", 0.5213, 0.6328, 0.6771], ["Si", 0.6249, 0.596, 0.5962], ["Ca", 0.4774, 0.096, 0.0271], ["O", 0.8408, 0.8304, 0.1343]]}, "structure_after_r2scan": {"lattice_angstrom": [[12.085, -0.092, 0.036], [-0.092, 11.772, 0.683], [0.036, 0.683, 11.383]], "sites_fractional": [["Si", 0.9651, 0.571, 0.4816], ["Ca", 0.8673, 0.4142, 0.7199], ["O", 0.7881, 0.3045, 0.877], ["Ca", 0.7031, 0.6937, 0.3472], ["N", 0.3361, 0.9909, 0.5504], ["O", 0.9575, 0.6589, 0.5806], ["Si", 0.3129, 0.8471, 0.5796], ["Ca", 0.663, 0.1119, 0.5774], ["Si", 0.2275, 0.5489, 0.8266], ["O", 0.1825, 0.8243, 0.5495], ["Ca", 0.2334, 0.6882, 0.4168], ["O", 0.1299, 0.0514, 0.2121], ["O", 0.2267, 0.0108, 0.8143], ["O", 0.9192, 0.7908, 0.8109], ["O", 0.3251, 0.6281, 0.2406], ["O", 0.4818, 0.5363, 0.1023], ["Si", 0.3733, 0.2461, 0.2724], ["O", 0.8218, 0.31, 0.3608], ["O", 0.1971, 0.5765, 0.6876], ["Ca", 0.7226, 0.4223, 0.4747], ["O", 0.7139, 0.9979, 0.9262], ["O", 0.3564, 0.7106, 0.0247], ["O", 0.0652, 0.6082, 0.3852], ["Ca", 0.3445, 0.3099, 0.4966], ["O", 0.1561, 0.6416, 0.8904], ["Ca", 0.0809, 0.7287, 0.7061], ["N", 0.8147, 0.0831, 0.4352], ["O", 0.4632, 0.3372, 0.3164], ["O", 0.6866, 0.1701, 0.2464], ["Si", 0.1833, 0.9424, 0.1598], ["Si", 0.6243, 0.9715, 0.822], ["Ca", 0.3803, 0.5935, 0.6269], ["Ca", 0.1891, 0.4675, 0.3058], ["Ca", 0.945, 0.9939, 0.163], ["O", 0.5887, 0.5602, 0.4857], ["Si", 0.4408, 0.0633, 0.4727], ["Ca", 0.3796, 0.1139, 0.7153], ["Ca", 0.8575, 0.6621, 0.9542], ["O", 0.0738, 0.8639, 0.1295], ["Ca", 0.1219, 0.0943, 0.6601], ["Ca", 0.8771, 0.9819, 0.8084], ["Si", 0.3529, 0.591, 0.1104], ["O", 0.6645, 0.6507, 0.0195], ["O", 0.3454, 0.7918, 0.7123], ["Si", 0.6009, 0.6011, 0.1404], ["O", 0.2512, 0.2768, 0.3198], ["Ca", 0.1367, 0.7136, 0.057], ["O", 0.9442, 0.971, 0.6083], ["O", 0.9755, 0.9217, 0.3816], ["Ca", 0.6015, 0.3316, 0.1592], ["Ca", 0.8824, 0.4682, 0.2298], ["O", 0.7038, 0.9424, 0.7072], ["O", 0.3619, 0.5382, 0.8434], ["O", 0.3884, 0.7695, 0.4983], ["Ca", 0.4585, 0.5257, 0.3551], ["Ca", 0.1444, 0.3827, 0.6695], ["O", 0.9281, 0.0821, 0.9623], ["Ca", 0.8413, 0.8025, 0.6306], ["Ca", 0.754, 0.1558, 0.0368], ["N", 0.2742, 0.9732, 0.0459], ["Ca", 0.6296, 0.2704, 0.8004], ["O", 0.973, 0.6329, 0.109], ["O", 0.3459, 0.1652, 0.9046], ["O", 0.9735, 0.4378, 0.5453], ["N", 0.5339, 0.8653, 0.8651], ["O", 0.0416, 0.1189, 0.4568], ["Si", 0.9393, 0.0178, 0.4659], ["O", 0.5527, 0.9872, 0.4699], ["Si", 0.8591, 0.3711, 0.9669], ["O", 0.7367, 0.5284, 0.6483], ["Ca", 0.6616, 0.9803, 0.3106], ["Ca", 0.9583, 0.7483, 0.2687], ["N", 0.3096, 0.4973, 0.4762], ["Si", 0.0067, 0.1886, 0.8988], ["Si", 0.8057, 0.1846, 0.3132], ["O", 0.9035, 0.4929, 0.9005], ["O", 0.8958, 0.1602, 0.2127], ["Ca", 0.3307, 0.3473, 0.9662], ["O", 0.3884, 0.2468, 0.1332], ["Ca", 0.6551, 0.8511, 0.0648], ["Ca", 0.1753, 0.9831, 0.4047], ["O", 0.1331, 0.1571, 0.9526], ["Ca", 0.5085, 0.6628, 0.8847], ["N", 0.9987, 0.2169, 0.7497], ["Ca", 0.9129, 0.2409, 0.5491], ["O", 0.9758, 0.2959, 0.9814], ["O", 0.5472, 0.9543, 0.1638], ["O", 0.4781, 0.172, 0.5422], ["O", 0.6649, 0.5136, 0.2349], ["Ca", 0.3413, 0.8605, 0.8841], ["O", 0.2605, 0.4969, 0.088], ["O", 0.2458, 0.234, 0.6447], ["Ca", 0.4091, 0.8283, 0.197], ["O", 0.5887, 0.2403, 0.994], ["O", 0.5609, 0.7056, 0.2108], ["O", 0.7939, 0.3751, 0.088], ["O", 0.1791, 0.4194, 0.8675], ["Si", 0.2393, 0.0775, 0.9329], ["O", 0.8538, 0.5813, 0.3936], ["O", 0.2412, 0.8636, 0.2718], ["Ca", 0.5447, 0.8397, 0.6307], ["O", 0.743, 0.2809, 0.6215], ["O", 0.5698, 0.0952, 0.7683], ["Ca", 0.0734, 0.2205, 0.2564], ["O", 0.6884, 0.7432, 0.5377], ["O", 0.3989, 0.1143, 0.3385], ["O", 0.0487, 0.401, 0.2111], ["Ca", 0.0729, 0.4654, 0.0227], ["O", 0.5545, 0.6422, 0.6968], ["Si", 0.6441, 0.6157, 0.5977], ["Ca", 0.4665, 0.0996, 0.0528], ["O", 0.788, 0.8448, 0.2216]]}, "run_times": ["r²SCAN and HSE06 on the channel's crystal in our DFT code (8 atoms): 28 s on 16 vCPUs (AMD EPYC).", "melt and quench of the insulator on the channel with PET-MAD, 10 runs (256 atoms): 764 to 1,571 s each on 16 vCPUs (AMD EPYC, Intel Xeon).", "r²SCAN relaxation of the stack in our DFT code, 10 runs (256 atoms): 234 to 544 s each on 16 vCPUs (AMD EPYC, Intel Xeon).", "melt, quench and vibrations of the glass with PET-MAD, on its energy's gradient, 6 runs (112 atoms): 4,088 to 4,231 s each on 4 vCPUs (AMD EPYC).", "r²SCAN relaxation of the glass in our DFT code, 6 runs (112 atoms): 203 to 753 s each on 16 vCPUs (AMD EPYC, Intel Xeon).", "levels of the glass in our DFT code, once with HSE06 and twice with dielectric-dependent PBE0, 6 runs (112 atoms): 311 to 1,165 s each on 16 vCPUs (AMD EPYC, Intel Xeon)."]}